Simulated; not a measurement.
{"step": "Ti(NH3)F* → Ti(NH2)F* + H*", "face": "TiN(100)", "about": "Part of a network of reactions for the thermal atomic layer deposition of TiN on itself. The slab was cut from the crystal at rev-vdW-DF2's lattice (a = 4.230 Å), and is 6.4 Å thick, with its lowest 50% of atoms held and N and Ti outermost. In rev-vdW-DF2 it had the lowest surface energy of 6 endings with the film's own formula, of 6 low-index faces that aren't polar, each in its smallest cell. In rev-vdW-DF2's tests of this slab with Cl, CO and an adatom, a finer k-mesh than the energies' moved an energy of adsorption by up to 0.03 eV (1.4%), a wider cell (where the site was the same) by 0.010 eV (0.5%), and more held layers by 0.12 eV (6.2%), where the percentages are of those energies' mean size. Its low work function can bring the program's warning of density in the vacuum, but 7.5 Å more vacuum moved the energies of NH₃, NH₂ and Br by under 0.001 eV (0.1% of their binding). Vibrations are taken on a rigid slab, so by the reduced mass the stretch of a bond to one of its N, other than H's, can be a quarter or more too low.", "method": "Plane-wave PAW DFT in our DFT code. rev-vdW-DF2 made the structures and vibrations, from starts that learned potentials proposed, and r²SCAN+rVV10, optB88-vdW and RPBE are single points on those structures. optB88-vdW is close kin to rev-vdW-DF2, so their agreement shows little, and RPBE has no dispersion, so it binds large fragments too weakly. A star marks what is adsorbed. Each fragment is alone in its cell on a clean face, where a film that grows is crowded and rough. Energies are electronic, with no zero-point energy unless they say so. The slab is Ti48N48, with its lowest 48 atoms held, in a cell of 1.07 nm² by 25 Å, with a dipole correction. Its k-mesh is 2×2 shifted for structures and 3×3 for energies, which are extrapolated from a Gaussian smearing of 0.2 eV. Each energy had a search for lower electronic states. rev-vdW-DF2's also tested for a magnet, and the other methods have spin only where it found one. Wavenumbers are with the slab held still, so by the reduced mass the stretch of a bond to one of its atoms is too low, by up to about half where that atom is much the lighter. Reactants and products are each at their lowest found, and apart, from runs that aren't among those timed here. Atoms count as bonded within 1.22 times the sum of their covalent radii plus 0.1 Å, and hollows of different stacking aren't told apart.", "search": "The learned potential PET-MAD began 18 scans and 40 guesses with the bonds half made, and refined the lowest, which it also tried at 24 other places. Another learned potential climbed from 32 copies of the lowest tops. DFT tried 4 of the lowest paths, and a lower one may exist. Moves between sites and conformers are taken to be faster than the step. One calculator jumped between all these structures, which is the likely cause of any warning on its trajectory's energy.", "known_errors": ["Against 15 barriers of small molecules on Ru, Rh, Ir and NiAl, derived from measurements (three are those of functionals that match molecular beams, one of them RPBE), the mean absolute error was 0.41 eV (46% of the mean size) in rev-vdW-DF2, 0.50 (55%) in r²SCAN+rVV10, 0.35 (39%) in optB88-vdW and 0.16 (18%) in RPBE. On average rev-vdW-DF2 put the 7 from the gas 0.56 eV (77%) too low, the 5 splittings on the surface 0.29 eV (31%) too low and the 3 recombinations 0.28 eV (22%) too high. In rev-vdW-DF2, 29 differences between them of over 0.2 eV (0.87 on average) were 58% off, and 86% had the right sign. So rev-vdW-DF2 missed our pass mark (0.2 eV and 25%, with differences under 50% off and 85% right in sign). RPBE met it. Trends between faces are barely tested. No measured case had a halogen, a precursor or a large ligand, or was on Mo or a silicide.", "In all 26 whole reactions that were checked against tabulated enthalpies (of metal halides, carbonyls and RuO₄), all four methods put the way from the gaseous precursor to the film too far uphill, by a mean 1.6 to 1.9 eV a molecule (47% to 57% of the mean size). Their spread doesn't show this error, and how it's shared among the steps is unknown.", "A random 162 steps were searched again on PET-MAD alone, about three times as hard and from another seed. In rev-vdW-DF2 its top was over 0.1 eV lower (about 14% of a typical barrier) in 24, and that much higher in 11. Only 10 of the lower ones were converged saddles that lead to the products, and those were at most 0.5 eV lower.", "As a test of the program alone, VASP made r²SCAN+rVV10 single points on the same structures for 1099 steps of smaller fragments without spin. Its barriers differed from our DFT code's by a mean 0.004 eV (0.6% of their mean size), and by at most 0.03."], "outcome": "The top is a saddle that was converged on DFT's forces, with a negative curvature along its mode. DFT relaxations from its two sides gave the structures before and after it. Those could stop at 0.05 eV/Å, so either may be a shelf and no true minimum.", "top_above_the_reactants_eV": {"rev-vdW-DF2": 0.45, "r²SCAN+rVV10": 0.41, "optB88-vdW": 0.48, "RPBE": 0.58, "range": "0.17 eV, 35% of their mean size (0.07 eV without RPBE)"}, "reaction_energy_eV": {"rev-vdW-DF2": -0.8, "r²SCAN+rVV10": -1.12, "optB88-vdW": -0.93, "RPBE": -0.71, "range": "0.41 eV, 46% of their mean size (0.32 eV without RPBE)", "signs": "agree"}, "rates": {"about": "By transition-state theory, at kT/h over the highest in free energy of the top and the two sides, with no tunnelling, diffusion or count of equivalent paths. Where two fragments meet, a constant is per site, and is to be multiplied by both coverages. The adsorbate's atoms vibrate harmonically on a rigid slab, with imaginary modes and those under 50 cm⁻¹ raised to that, which understates the entropy of what is loosely bound.", "°C": [200, 300, 400], "forward": {"rev-vdW-DF2_zero_point_change_to_the_top_eV": -0.16, "rev-vdW-DF2_prefactor_over_the_top_at_300_°C_per_s": "9.2e+11", "log10_rate_constant_per_s": {"rev-vdW-DF2": [8.8, 9.4, 9.8], "r²SCAN+rVV10": [9.3, 9.7, 10.1], "optB88-vdW": [8.5, 9.1, 9.6], "RPBE": [7.4, 8.2, 8.8], "range": [1.9, 1.5, 1.3], "range_without_RPBE": [0.8, 0.6, 0.5]}}, "backward": {"rev-vdW-DF2_zero_point_change_to_the_top_eV": 0.0, "rev-vdW-DF2_prefactor_over_the_top_at_300_°C_per_s": "9.4e+12", "log10_rate_constant_per_s": {"rev-vdW-DF2": [-0.4, 1.9, 3.6], "r²SCAN+rVV10": [-3.3, -0.5, 1.5], "optB88-vdW": [-2.1, 0.6, 2.4], "RPBE": [-0.9, 1.6, 3.3], "range": [2.9, 2.4, 2.1], "range_without_RPBE": [2.9, 2.4, 2.1]}}}, "in_rev-vdW-DF2": {"apart": {"Ti(NH3)F*": "Ti to 1 N and 4 Ti; F to 1 Ti", "Ti(NH2)F*": "Ti to 1 N and 4 Ti; F to 1 Ti; N to 1 Ti", "H*": "H to 1 Ti"}, "along_the_path": {"before": {"eV_against_the_top_on_the_structures_mesh": -0.45, "parting_N3–H4_Å": 1.03, "bonded": "Ti to 1 N and 4 Ti; F to 1 Ti"}, "top": {"eV_against_the_top_on_the_structures_mesh": 0.0, "parting_N3–H4_Å": 1.34, "bonded": "Ti to 1 N and 4 Ti; F to 1 Ti; H to 1 N"}, "after": {"eV_against_the_top_on_the_structures_mesh": -0.85, "parting_N3–H4_Å": 2.47, "bonded": "Ti to 1 N and 4 Ti; F to 1 Ti; N to 1 Ti; H to 1 N"}}, "at_the_top": {"bonds_to_the_slab_Å": {"Ti1–N(s)": [1.87], "Ti1–Ti(s)": [2.88, 2.89, 3.04, 3.06], "F2–Ti(s)": [2.23], "H4–N(s)": [1.34]}, "own_bonds_Å": {"Ti1–F2": 1.89, "Ti1–N3": 2.11, "N3–H4": 1.34, "N3–H5": 1.03, "N3–H6": 1.03}, "bader_charge_e": 0.31, "bader_charges_e": {"Ti1": 1.22, "F2": -0.76, "N3": -1.28, "H4": 0.43, "H5": 0.34, "H6": 0.35}, "work_function_eV": {"clean": 3.17, "with_it": 2.95}, "d_band_centre_of_the_bonded_atoms_when_clean_eV": 0.79, "largest_move_of_a_slab_atom_Å": 0.14, "wavenumbers_cm-1": "1356i 77 114 129 161 207 321 339 385 469 518 563 658 1172 1427 1500 3294 3378", "structure_Å": "Ti1 0.00 0.00 1.87; F2 0.28 -1.85 2.14; N3 0.31 2.02 2.41; H4 0.99 2.39 1.31; H5 -0.47 2.64 2.64; H6 1.02 2.16 3.15; Ti(s) -0.64 2.20 -0.16; Ti(s) -2.29 -0.38 -0.09; Ti(s) 0.29 -2.12 -0.07; Ti(s) 2.06 0.41 -0.10; N(s) -0.12 0.06 0.00; N(s) 1.53 2.55 0.09"}}, "run_times": ["a search for a fragment's poses with the learned potential PET-MAD (102 atoms): 333 s on 16 vCPUs (AMD EPYC).", "a search for a step's saddles with the learned potential PET-MAD (102 atoms): 359 s on 16 vCPUs (AMD EPYC).", "rev-vdW-DF2 search for a saddle and its ends in our DFT code, with the learned potential PET-MAD choosing the steps, 2 runs (102 atoms): 776 to 2,312 s each on 16 vCPUs (AMD EPYC, Intel Xeon).", "rev-vdW-DF2 relaxation of a slab in our DFT code (96 atoms): 72 s on 16 vCPUs (Intel Xeon).", "rev-vdW-DF2 single point on a slab in our DFT code, with a search for lower electronic states, 3 runs (96 to 102 atoms): 53 to 573 s each on 16 vCPUs (AMD EPYC, Intel Xeon).", "r²SCAN+rVV10 single point on a slab in our DFT code, with a search for lower electronic states, 2 runs (96 to 102 atoms): 141 to 387 s each on 16 vCPUs (AMD EPYC, Intel Xeon).", "optB88-vdW single point on a slab in our DFT code, with a search for lower electronic states, 2 runs (96 to 102 atoms): 53 to 152 s each on 16 vCPUs (AMD EPYC, Intel Xeon).", "RPBE single point on a slab in our DFT code, with a search for lower electronic states, 2 runs (96 to 102 atoms): 108 to 125 s each on 16 vCPUs (Intel Xeon).", "searches for saddles and their ends with a learned potential, and not DFT (102 atoms): 20 s on one shared H100.", "rev-vdW-DF2 force constants of an adsorbate by finite differences in our DFT code (102 atoms): 492 s on 16 vCPUs (AMD EPYC)."]}